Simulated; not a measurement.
{"series": "Ni(Me-amd)2* → Ni(CH3NC(CH3)NCH2)(Me-amd)* + H* (Me-amd is N,N'-dimethylacetamidinate, C4H9N2) on NiAl(110)", "what_changes": "the layer that covers the face", "about": "These values are gathered from the members' own records, and the series may have further members that aren't given here. A pair of members is compared in the methods that have both. The methods disagree on it if two put it in opposite orders, each by more than any stated margin, and it's otherwise too close to tell if one is within that margin. Signs are counted likewise. A percentage is null where the mean size is within the margin. Agreement between methods doesn't show that they're right.", "quantities": [{"quantity": "the top above the free molecule, in eV", "methods_and_checks": ["Plane-wave PAW DFT. rev-vdW-DF2 made the structures and vibrations, from starts that learned potentials proposed, and r²SCAN+rVV10, optB88-vdW and RPBE are single points on those structures. optB88-vdW is close kin to rev-vdW-DF2, so their agreement shows little. RPBE has no dispersion, so it binds large fragments too weakly, to the slab and to each other. A star marks what is adsorbed. Energies are electronic, with no zero-point energy unless they say so. PET-MAD ran with D3 dispersion. A covered cell keeps its whole layer, and no barrier to getting through that is counted. Against 15 barriers of small molecules on Ru, Rh, Ir and NiAl, derived from measurements (three are those of functionals that match molecular beams, one of them RPBE), the mean absolute error was 0.41 eV (46% of the mean size) in rev-vdW-DF2, 0.50 (55%) in r²SCAN+rVV10, 0.35 (39%) in optB88-vdW and 0.16 (18%) in RPBE. On average rev-vdW-DF2 put the 7 from the gas 0.56 eV (77%) too low, the 5 splittings on the surface 0.29 eV (31%) too low and the 3 recombinations 0.28 eV (22%) too high. In rev-vdW-DF2, 29 differences between them of over 0.2 eV (0.87 on average) were 58% off, and 86% had the right sign. So rev-vdW-DF2 missed our pass mark (0.2 eV and 25%, with differences under 50% off and 85% right in sign). RPBE met it. Trends between faces are barely tested. No measured case had a halogen, a precursor or a large ligand, or was on Mo or a silicide. That check is of clean faces. Among spectators only two values were checked, water's binding among O on Ru and CO's barrier to burning among O on Rh (with 0.44 of a layer, against the measured 0.5), and the mean absolute error was 0.18 eV (20% of the mean size) in rev-vdW-DF2, 0.33 (37%) in r²SCAN+rVV10, 0.18 (21%) in optB88-vdW and 0.27 (30%) in RPBE. These are too few for a pass."], "members": [{"member": "none", "rev-vdW-DF2": -2.23, "r²SCAN+rVV10": -2.48, "optB88-vdW": -2.25, "RPBE": 0.56}, {"member": "CH3CH(CH2)CH3*, 3 in the cell, or 1.8 a nm² (CH3CH(CH2)CH3 is isobutyl, C4H9)", "rev-vdW-DF2": -2.38, "r²SCAN+rVV10": -2.36, "optB88-vdW": -2.67, "RPBE": 0.69}, {"member": "Me-amd*, 4 in the cell, or 2.4 a nm² (Me-amd is N,N'-dimethylacetamidinate, C4H9N2)", "note": "Its own record lists doubts.", "rev-vdW-DF2": -0.49, "r²SCAN+rVV10": -0.89, "optB88-vdW": -0.51, "RPBE": 4.86}, {"member": "C2H5*, 9 in the cell, or 5.5 a nm²", "note": "Its own record lists doubts. ", "r²SCAN+rVV10": 0.71, "optB88-vdW": 0.9, "RPBE": 5.3}, {"member": "CH3*, 12 in the cell, or 7.3 a nm²", "note": "Its own record lists doubts. ", "r²SCAN+rVV10": 0.21, "optB88-vdW": 0.35, "RPBE": 4.45}, {"member": "H*, 18 in the cell, or 11.0 a nm²", "note": "Its own record lists doubts.", "r²SCAN+rVV10": -1.4, "optB88-vdW": -1.62, "RPBE": 1.47}, {"member": "Al*, 20 in the cell, or 12.2 a nm²", "note": "Its own record lists doubts.", "rev-vdW-DF2": -3.06, "r²SCAN+rVV10": -3.13, "optB88-vdW": -3.21, "RPBE": -1.04}, {"member": "Ni*, 36 in the cell, or 21.9 a nm²", "note": "Its own record lists doubts.", "rev-vdW-DF2": -3.27, "r²SCAN+rVV10": -3.63, "optB88-vdW": -3.32, "RPBE": -0.48}]}]}